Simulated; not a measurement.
{"formula": "MgFeVO4", "space_group": "P4_1", "property": "Bader charges", "method": {"name": "r²SCAN+U (U = 2.5 eV on Fe and 1 eV on V), with Bader's analysis of the density", "program": "our DFT code", "known_error": "In our tests on over 100 crystals, our DFT code's and VASP's mean charges of an element differed by 0.01 e in the median, and by about 0.3 e at most, in perchlorates, where our DFT code's match a calculation with all the electrons."}, "notes": ["A Bader charge is not an oxidation state: in a salt it's usually smaller, and in an alloy it also counts how the atoms share the space.", "Our own script averages the atoms' charges, and gives any maximum of the density on a bond between two like atoms of a non-metal or metalloid to those atoms.", "The remaining notes are on the crystal's structure and ground state.", "In our tests on oxides, the gap in r²SCAN with a U missed measured ones by 0.5 eV on average, and was about as often too wide as too narrow.", "r²SCAN+U can choose the wrong magnetic order, or give one to a crystal that really has none.", "With a U, an order of the d orbitals can distort a crystal far more than it really does."], "structure": {"cell": {"a": 5.987, "c": 8.391}, "sites": [["Mg", "4a", 0.2466, 0.2501, 0], ["Fe", "4a", 0.0015, 0.2514, 0.6219], ["V", "4a", 0.2524, 0.4994, 0.3768], ["O", "4a", 0.0195, 0.2477, 0.3835], ["O", "4a", 0.0251, 0.7441, 0.3667], ["O", "4a", 0.247, 0.486, 0.6134], ["O", "4a", 0.2557, 0.5201, 0.1361]], "relaxed_in": "r²SCAN+U (U = 2.5 eV on Fe and 1 eV on V)", "starting_structure": "a calculated one from the Open Quantum Materials Database"}, "values": {"mean_charges_e": {"Mg": 1.75, "Fe": 1.89, "V": 1.96, "O": -1.4}, "mean_basin_volumes_Å3": {"Mg": 5.3, "Fe": 7.6, "V": 7.7, "O": 13.7}}, "ground_state": {"method": "r²SCAN+U", "program": "our DFT code", "energy_above_hull_meV_per_atom": 15, "magnetic_order": "ferrimagnetic"}, "notes_on_the_results": {"notes": ["The remaining notes are on the crystal's structure and ground state.", "The crystal's structure is within 0.1 Å of space group P4_122.", "The crystal's relaxation began in space group P4_122 with 28 atoms in the primitive cell, and didn't keep that symmetry."]}, "run_times": {"this_property": ["Our DFT code, r²SCAN+U single point with Bader charges (28 atoms, 150 k-points, spin-polarised): 2.2 min on 16 vCPUs (Intel Xeon)."]}}